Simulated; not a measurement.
{"formula": "BiSe2", "space_group": "C2/m", "property": "core-level shift in X-ray photoemission", "of": {"line": "Se 3d", "reference": "2H-NbSe₂, in space group 194"}, "method": {"name": "r²SCAN without spin–orbit coupling, with a core electron taken out of one atom in a supercell of 36 atoms, and the valence electrons relaxed (ΔSCF). Our own script subtracts the reference crystal's result", "program": "VASP 6.6.1, with our DFT code and pydefect 0.10.1 for a charged supercell's images", "known_error": "In our tests on 31 lines of mostly covalent crystals with a gap and no oxygen or halogen, it missed the measured shifts by 0.3 eV on average, usually too high, and by about 0.9 in diamond, AlN and ZnS, while in ionic oxides most shifts were about 1 eV too high."}, "notes": ["The hole leaves the supercell charged. The screening part includes a correction of +0.14 eV for its periodic images, with the electrons' permittivity of 10.7 to 17.3 that our DFT code gives in r²SCAN.", "Counted from the valence band's top, as the known error's measurements of such crystals are too, a shift tells as much of that top as of the atom's charge. Counted from the Fermi level, as most spectra are, the line would lie higher by up to that top's real distance from the conduction band. The top is r²SCAN's, whose error differs between kinds of state, so a small shift between two crystals with unlike tops may be the functional's.", "The sites of Se are numbered as the structure lists them, and a value without a site is the mean over its atoms.", "A positive shift is a higher binding energy than the reference's. The initial-state part is from the level's depth in the ground state, and the screening part is positive where the hole is screened less well than in the reference. Satellites, vibrations and surfaces are left out.", "The level's depth is from the crystal's own cell, and the screening part from two runs of the supercell with the same settings, with the hole and without. There the hole's atom is a species of its own, and the others may have softer PAW files.", "The reference was calculated at its measured structure.", "The remaining notes are on the crystal's structure and ground state.", "The ground state's two gaps alone don't show whether spin–orbit coupling has inverted the bands.", "Without spin–orbit coupling, the gap in r²SCAN+rVV10 of a compound of Pb, Bi or Po can be far wider than the real one, as it is in PbTe and Bi₂Te₃.", "With spin–orbit coupling a gap in r²SCAN+rVV10 is usually too narrow, unless the bands are inverted, so it needn't be nearer the real one than the gap without."], "structure": {"cell": {"a": 16.75, "b": 4.163, "c": 12.068, "beta": 127.48}, "sites": [["Bi", "4i", 0.1102, 0, 0.3941], ["Bi", "4i", 0.1988, 0, 0.0945], ["Se", "4i", 0.1551, 0, 0.8367], ["Se", "4i", 0.2895, 0, 0.6558], ["Se", "4i", 0.4152, 0, 0.4567], ["Se", "4i", 0.4635, 0, 0.0591]], "relaxed_in": "r²SCAN+rVV10", "starting_structure": "a calculated one from the Materials Project"}, "values": {"binding_energy_from_the_valence_band_top_eV": 53.56, "binding_energy_shift_eV": 0.46, "initial_state_part_eV": 0.31, "screening_part_eV": 0.14, "binding_energy_from_the_valence_band_top_by_site_eV": {"Se1": 53.22, "Se2": 53.21, "Se3": 53.95, "Se4": 53.84}, "binding_energy_shift_by_site_eV": {"Se1": 0.12, "Se2": 0.11, "Se3": 0.85, "Se4": 0.74}, "initial_state_part_by_site_eV": {"Se1": 0.03, "Se2": 0.03, "Se3": 0.66, "Se4": 0.53}, "screening_part_by_site_eV": {"Se1": 0.09, "Se2": 0.08, "Se3": 0.19, "Se4": 0.21}, "counted_from": "the valence band's top", "reference_counted_from": "the Fermi level"}, "ground_state": {"method": "r²SCAN+rVV10", "program": "our DFT code", "energy_above_hull_meV_per_atom": 15, "magnetic_order": "none"}, "run_times": {"this_property": ["Our DFT code, r²SCAN DFPT permittivity and Born charges with their ground state (12 atoms, 108 k-points, 504-point k-mesh for the field's response in a reduced basis): 18 min on 16 vCPUs (Intel Xeon).", "pydefect, image-charge correction: 2 s on 4 vCPUs (AMD EPYC).", "Its runs, timed or not, include those on its reference."]}}